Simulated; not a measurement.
{"formula": "CuSeO3", "space_group": "P-1", "property": "surface energy and band edges", "of": {"face": "(0 1 0)", "termination": "O, with O at 0.31 Å and Cu at 0.69 Å beneath it as cut"}, "method": {"name": "r²SCAN on a slab", "program": "dft", "known_error": "Magnets with a gap are untested, and on ten faces of other crystals ionisation energies were on average 0.8 eV too low in r²SCAN and 0.4 eV off in HSE06, and up to 1.7 and 1.1 too low."}, "notes": ["The slab was started in the crystal's magnetic order, and no other was tried at the face.", "The moments are sizes, for each element's outermost atoms, however deep those lie. Each is within a sphere whose radius is about 0.4 of its atom's shortest bond, so a change in that bond at the face changes the value by that alone.", "The cut breaks 4.0 Cu–O (2.31 Å) bonds per nm², for the two new faces together.", "The slab's atoms weren't shaken in DFT, so any distortion that orders the orbitals at the face may have been missed. In our tests with a U on six faces whose ions have a choice of orbitals, shaking lowered two surface energies, by 12 and 23%.", "The slab is bare and stoichiometric. A learned potential (PET-OMat) chose its cut and starting positions, from which r²SCAN relaxed it, with its middle held. A reconstruction may have been missed.", "The remaining notes are on the crystal's structure and ground state.", "r²SCAN can choose the wrong magnetic order, or give one to a crystal that really has none."], "caution": "Some of these results are doubtful; see the notes after them.", "structure": {"cell": {"a": 4.719, "b": 8.833, "c": 10.644, "alpha": 66.4, "beta": 88.34, "gamma": 89.11}, "sites": [["Cu", "1a", 0, 0, 0], ["Cu", "1b", 0, 0, 0.5], ["Cu", "2i", 0.032, 0.6462, 0.3367], ["Cu", "2i", 0.4718, 0.9863, 0.2575], ["Se", "2i", 0.022, 0.7594, 0.8315], ["Se", "2i", 0.4203, 0.3032, 0.8774], ["Se", "2i", 0.4535, 0.2728, 0.4763], ["O", "2i", 0.0627, 0.1915, 0.3337], ["O", "2i", 0.1243, 0.0681, 0.1471], ["O", "2i", 0.2047, 0.3999, 0.4948], ["O", "2i", 0.2266, 0.7003, 0.1585], ["O", "2i", 0.2836, 0.4385, 0.7282], ["O", "2i", 0.2971, 0.081, 0.5749], ["O", "2i", 0.3142, 0.773, 0.3858], ["O", "2i", 0.311, 0.116, 0.877], ["O", "2i", 0.3708, 0.7973, 0.8312]], "relaxed_in": "r²SCAN", "starting_structure": "a measured one from the Crystallography Open Database", "slab": {"atoms": 180, "thickness_A": 24.3, "surface_cell": {"a": 9.44, "b": 10.64, "gamma": 91.7}}}, "values": {"surface_energy_J_per_m2": 0.14, "ionisation_energy_eV": 6.31, "electron_affinity_eV": 5.31, "gap_at_face_eV": 1.0, "tensile_surface_stress_averaged_over_directions_N_per_m": 0.0, "outer_atoms_move_out_from_slab_middle_A": {"O": -0.03}, "moment_within_spheres_of_topmost_atoms_μB": {"Cu": 0.64}, "their_moment_within_spheres_in_the_crystal_μB": {"Cu": 0.66}}, "ground_state": {"method": "r²SCAN", "program": "dft", "energy_above_hull_meV_per_atom": 0, "magnetic_order": "antiferromagnetic"}, "notes_on_the_results": {"notes": ["The face is weakly bound and r²SCAN lacks long-range dispersion forces, so its surface energy may be too low.", "HSE06 wasn't run on this slab, and so gives no band edges, but it gives the crystal a gap of 3.15 eV.", "The remaining notes are on the crystal's structure and ground state.", "Without a U, the gap in r²SCAN of a compound with moments on an open d shell can be several times too narrow."]}, "run_times": {"this_property": ["The learned potential PET-OMat, first guess at the structure, which DFT may not use (60 atoms): 20 s on 4 vCPUs (AMD EPYC).", "The learned potential PET-OMat, screening and relaxations of candidate slabs, 6 runs: from 10 s (at most 96 atoms) to 31 min (at most 188 atoms, 15 faces) on 16 vCPUs, summing to 44 min.", "r²SCAN relaxation in a fixed cell, 5 runs (spin-polarised, cell with vacuum): from 2.5 min (120 atoms, 4 k-points, 8 steps) to 4.3 min (180 atoms, 4 k-points, 5 steps) on 16 vCPUs (AMD EPYC), summing to 17 min.", "r²SCAN relaxation in a fixed cell (240 atoms, 6 k-points, spin-polarised, cell with vacuum, 5 steps): 9.2 min on 32 vCPUs (AMD EPYC).", "r²SCAN single point, 7 runs (spin-polarised): from 30 s (60 atoms, 3×3×3 k-mesh) to 18 min (180 atoms, 9 k-points, cell with vacuum) on 16 vCPUs, summing to 47 min.", "r²SCAN single point, 2 runs (spin-polarised): 5 s (60 atoms, 45 k-points) and 9 s (120 atoms, 9 k-points, cell with vacuum) on one H100 GPU.", "r²SCAN single point with band energies, 4 runs (spin-polarised): from 13 s (60 atoms, 12 k-points, bands at 1 k-point) to 26 min (180 atoms, 9 k-points, bands at 17 k-points, cell with vacuum) on 16 vCPUs, summing to 55 min.", "HSE06 single point with band energies (60 atoms, 8 k-points, bands at 3 k-points, spin-polarised): 2.4 min on 32 vCPUs (AMD EPYC).", "Together these used 50 vCPU-hours and 13 s of an H100.", "These runs were for 3 cuts of its faces together."]}}